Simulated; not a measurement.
{"formula": "Mg3N2", "space_group": "P6_3/mmc", "property": "relaxed structure and formation energy", "method": {"name": "r²SCAN", "program": "dft", "known_error": "On compounds other than oxides and halides in our tests, it missed measured formation enthalpies by 0.06 eV per atom and volumes by 1.6% on average. Its competing phases and elements may have used any of our builds. Put on one zero, their energies agreed within 0.13 meV per atom in nine of ten, but about one magnetic run in fifty ended in another state."}, "notes": ["A learned potential took the relaxation's first steps, and DFT finished it. No distortion of lower symmetry was looked for, except any that an order of spins or orbitals brings, so the crystal may be unstable against one.", "The hull is built from a list of measured and predicted phases of these elements, in the same method. Most of those were relaxed by a learned potential and then loosely by DFT, which in a few left the potential's cell as it was.", "A label such as Mg1 counts that element's sites, in the structure's order.", "The formation energy is relative to hcp Mg and N₂ molecules.", "The gap in r²SCAN is typically 20 to 30% too narrow, by our tests."], "values": {"formation_energy_eV_per_atom": -0.855, "energy_above_hull_meV_per_atom": 67, "cohesive_energy_eV_per_atom": 3.8, "band_gap_eV": 1.94, "gap_is_direct": true, "least_direct_gap_eV": 1.94, "density_g_per_cm3": 2.68, "volume_Å3_per_atom": 12.51, "magnetic_order": "none", "dimensions_of_bonding": 3, "is_polar": false, "nearest_neighbours_Å": {"Mg–N": 2.0}, "neighbours": {"Mg1": "3 N at 2.00 Å [MgN₃ trigonal plane]", "Mg2": "4 N (1 at 2.06 and 3 at 2.21 Å) [MgN₄ tetrahedron, angles 103 to 116°]", "N1": "6 Mg at 2.21 Å", "N2": "5 Mg (3 at 2.00 and 2 at 2.06 Å)"}, "shortest_distances_of_other_pairs_Å": {"Mg–Mg": 2.77}, "lowest_mixture_of_other_formulas": [{"formula": "Mg2N", "space_group": "R-3m", "share_of_atoms": 0.9, "formation_energy_eV_per_atom": -0.616, "structure_is_by_analogy": true}, {"formula": "N2", "space_group": "Pa-3", "share_of_atoms": 0.1, "formation_energy_eV_per_atom": -0.016, "structure_is_from": "the Materials Project"}], "energy_above_that_mixture_meV_per_atom": -299}, "measured": ["Measured on Mg3N2 (anti-bixbyite, Ia-3): band gap 2.8 eV.", "Measured on Mg3N2 (Ia-3): band gap 2.8 eV.", "Measured on Mg3N2 (Ia-3): cohesive energy 442.96 kcal/mol (enthalpy of atomisation at 298.15 K).", "Measured on Mg3N2 (Ia-3): cohesive energy 442.96 kcal/mol, or 3.8417 eV per atom (enthalpy of atomisation at 298.15 K).", "Measured on Mg3N2 (Ia-3): density 2.704 g/cm³ (X-ray).", "Measured on Mg3N2 (cubic, Ia-3): density 2.71 g/cm³ (298 K).", "Measured on Mg3N2 (Ia-3): density 2.7 g/cm³.", "Measured on Mg3N2 (Ia-3): formation enthalpy -460.66 kJ/mol (298 K).", "Measured on Mg3N2 (cubic, Ia-3): formation enthalpy -461 kJ/mol.", "Measured on Mg3N2 (Ia-3): formation enthalpy -460 kJ/mol (298 K)."], "structure": {"cell": {"a": 3.458, "c": 12.08}, "sites": [["Mg", "2b", 0, 0, 0.25], ["Mg", "4f", "1/3", "2/3", 0.0793], ["N", "2a", 0, 0, 0], ["N", "2c", "1/3", "2/3", 0.25]], "relaxed_in": "r²SCAN", "before_relaxation": {"source": "a guess, made by putting other elements into another crystal's structure, and relaxing or resizing it with learned potentials", "space_group": "P6_3/mmc", "cell": {"a": 3.452, "c": 12.039}, "sites": [["Mg", "2b", 0, 0, 0.25], ["Mg", "4f", "1/3", "2/3", 0.0794], ["N", "2a", 0, 0, 0], ["N", "2c", "1/3", "2/3", 0.25]]}}, "notes_on_the_results": {"notes": ["Through its 3 N, Mg1 shares corners with 12 Mg (Mg–N–Mg 90 to 120°). Through its 4 N, Mg2 shares edges with 3 Mg, and corners with 13 Mg (Mg–N–Mg 90 to 180°).", "The crystal lies 67 meV per atom above another structure of this formula, one from the Materials Project in space group Ia-3. That structure has a formation energy of −0.922 eV per atom and 12.2 Å³ per atom, and is listed with 40 atoms in its primitive cell. On its own mesh of k-points, that structure's gap is 2.2 eV in r²SCAN. The Materials Project or the COD lists a sample in that space group.", "The relaxed crystal is itself among the listed phases, one built by analogy with a form of Zn₃N₂.", "No moments survive from a start with parallel spins.", "The band gap is direct, at Γ."]}, "run_times": {"relaxation_and_ground_state": ["The learned potential PET-MAD, first guess at the structure, which DFT may not use (10 atoms): 20 s on 4 vCPUs (AMD EPYC).", "r²SCAN single point, 2 runs (10 atoms): 7 s (363 k-points) and 8 s (98 k-points, spin-polarised) on 4 vCPUs (AMD EPYC).", "r²SCAN relaxation (10 atoms, 98 k-points, 5 steps): 8 s on 4 vCPUs (AMD EPYC).", "r²SCAN single point with band energies, 2 runs (10 atoms, 98 k-points): 6 s (bands at 3 k-points) and 8 s (bands at 57 k-points) on 4 vCPUs (AMD EPYC).", "Together these used 3.8 vCPU-minutes."]}}